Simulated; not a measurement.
{"formula": "Ba3Mg7Zn4", "space_group": "C2/m", "property": "orbital make-up of the electronic states", "method": {"name": "r²SCAN, with Löwdin's projections of the states", "program": "our DFT code", "known_error": "In our tests on 61 crystals, our DFT code and VASP agreed within 0.05 eV on a centre and 1 point on a share nine times in ten, but another choice of orbitals often changes a share by 10 to 60% of itself, and typically moves a centre by 0.1 eV, or by 0.3 for an early metal's d and 0.7 for a metal's p."}, "notes": ["Our DFT code projects the states on free atoms' orbitals, made orthogonal by Löwdin's method, and our own script averages over energy, so counts and shares are approximate.", "A shell's centre is the mean energy of the middle 80% of its filled states, over all its element's atoms, and its marks are the means around their 10% and 90% points. Its count includes its share of the bonds, so a formally empty shell has one too.", "In our tests against measurement (in arXiv:1505.05245 and arXiv:2007.11150), r²SCAN put the d states of Zn and Cd 1.6 to 3.2 eV too high.", "Energies are from the Fermi level, and states are counted down to −17 eV. A shell may have gaps between its marks, so its centre is a mean and needn't be a level. Weight in a distant band can pull a mark far out, and the centre too.", "Densities of states are of both spins, and are converged to about 5%, except beside narrow peaks and in dips. Those at the Fermi level are averaged over about 0.1 eV, so beside a steep edge they take in its tail.", "The empty d shell of Ba is projected on for the shares, and not for the counts.", "The d shell of Ba is wide enough to take in part of the neighbours' states, so its weight at the Fermi level can be too high.", "These states are calculated without spin–orbit coupling, which would split Ba 5p."], "caution": "Some of these results are doubtful; see the notes after them.", "structure": {"cell": {"a": 17.807, "b": 4.97, "c": 10.14, "beta": 122.62}, "sites": [["Ba", "2a", 0, 0, 0], ["Ba", "4i", 0.3011, 0, 0.2964], ["Mg", "2c", 0, 0, 0.5], ["Mg", "4i", 0.1533, 0, 0.4275], ["Mg", "4i", 0.3251, 0, 0.9794], ["Mg", "4i", 0.4956, 0, 0.693], ["Zn", "4i", 0.1243, 0, 0.8321], ["Zn", "4i", 0.3371, 0, 0.7001]], "relaxed_in": "r²SCAN", "starting_structure": "a calculated one from the Alexandria database"}, "values": {"filled_shells": {"Ba 5p": {"electrons_per_atom": 6.0, "centre_eV": -13.86, "lower_mark_eV": -14.3, "upper_mark_eV": -13.6}, "Zn 3d": {"electrons_per_atom": 10.0, "centre_eV": -7.25, "lower_mark_eV": -7.3, "upper_mark_eV": -7.2}}, "states_at_the_fermi_level_per_eV_per_atom": 0.52, "mean_states_per_eV_per_atom_in_ranges_from_the_fermi_level": {"−1.5 to 0 eV": 0.5, "−0.3 to 0 eV": 0.62, "0 to 0.3 eV": 0.63, "0 to 1.5 eV": 0.53}, "shares_at_the_fermi_level_percent": {"Ba 5d": 42, "the rest": 58}, "states_at_the_fermi_level_per_eV_per_atom_of_its_element": {"Ba 5d": 1.03, "Zn 3d": 0.004}}, "ground_state": {"method": "r²SCAN", "program": "our DFT code", "energy_above_hull_meV_per_atom": 44, "magnetic_order": "none"}, "notes_on_the_results": {"notes": ["Within 1.5 eV of the Fermi level the density of states, per eV and atom and averaged over about 0.1 eV, is highest (0.72) at −0.30 eV. Within 1.5 eV of the Fermi level it is lowest (0.33) at −1.30 eV.", "The rest of the states lies in shells that aren't named, such as most elements' outer s, or in no orbital, as between the atoms. At the Fermi level it is so large that the named shells are a poor description. Most metals' empty p shells aren't projected on, so their neighbours' counts and shares take in part of that weight."]}, "run_times": {"this_property": ["Our DFT code, r²SCAN single point with density of states, 2 runs (14 atoms, 8×8×8 k-mesh, 15×15×15 k-mesh for the density of states): 2.9 min each on 16 vCPUs (AMD EPYC).", "Of these, the runs added for the analysis of the shells (methods run: r²SCAN) used 47 vCPU-minutes.", "Of these, the runs added for the analysis of the Fermi level (methods run: r²SCAN) used 46 vCPU-minutes.", "A calculation may also rest on runs that weren't added for it."]}}